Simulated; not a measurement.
{"step": "Ti(CH3CH(CH3)O)4* → Ti(CH3CH(CH3)O)3(CH3C(CH3)O)* + H*", "covered_by": "CH3*, 14 in the cell, or 7.7 a nm²", "face": "C54-TiSi₂(111)", "about": "Part of a network of reactions for the thermal atomic layer deposition of TiSi2 on itself. The slab was cut from the crystal at rev-vdW-DF2's lattice (a = 4.805, b = 8.267, c = 8.541 Å), and is 6.9 Å thick, with its lowest 42% of atoms held and Si outermost. In rev-vdW-DF2 it had the lowest surface energy of 26 endings of 9 low-index faces that aren't polar, each in its smallest cell, at chemical potentials midway between those of the film's equilibria with its two neighbouring solids. In rev-vdW-DF2's tests of this slab with Cl, CO and an adatom, a finer k-mesh than the energies' moved an energy of adsorption by up to 0.01 eV (1.1%), a wider cell (where the site was the same) by 0.006 eV (0.5%), and more held layers by 0.04 eV (3.5%), where the percentages are of those energies' mean size. The film is taken to be this form of the crystal, though it may grow in another, or be amorphous.", "method": "Plane-wave PAW DFT in our DFT code. rev-vdW-DF2 made the structures and vibrations, from starts that learned potentials proposed, and r²SCAN+rVV10, optB88-vdW and RPBE are single points on those structures. optB88-vdW is close kin to rev-vdW-DF2, so their agreement shows little. RPBE has no dispersion, so it binds large fragments too weakly, to the slab and to each other. A star marks what is adsorbed. Energies are electronic, with no zero-point energy unless they say so. PET-MAD ran with D3 dispersion. The slab is Ti32Si64, with its lowest 40 atoms held, in a cell of 1.82 nm² by 30 Å, with a dipole correction. Its k-mesh is 2×2 shifted for structures and 2×2 shifted for energies, which are extrapolated from a Gaussian smearing of 0.2 eV. Each energy had a search for lower electronic states. rev-vdW-DF2's also tested for a magnet, and the other methods have spin only where it found one. In a bond or a structure the slab's atoms are marked (s) and the layer's (l), and z is from the slab's highest atom under the layer alone. Atoms count as bonded within 1.22 times the sum of their covalent radii plus 0.1 Å, and hollows of different stacking aren't told apart. Wavenumbers are with the slab held still, so by the reduced mass the stretch of a bond to one of its atoms is too low, by up to about half where that atom is much the lighter. The layer is held still too, so the stretch of a heavy atom's bond to one of its light atoms can be several times too low. The layer's copies are spectators, and whatever the equation names is added to them. Every structure has that same count, which stay whole on the slab but are arranged anew, and its energy is taken against the layer alone, as its own search arranged it, which needn't be the lowest way. What is added can squeeze the spectators into the rest of a small cell, which can cost more than on a wide face at this coverage. Only a metal atom that is added, bare or in a complex, may bond to spectators, and not if one of its ligands is their like. Any other bond to one counts as another species, and so as another step. Whether such a layer would form, or last at a process's temperature, isn't tested here. Each reactant and product is at its lowest found, in a cell of its own with the whole layer. But Ti(CH3CH(CH3)O)4* was sought by landing the free molecule, so a lower form may lie behind a barrier. A path may pass through such a form, and the values still count from the given one.", "the_layer_alone_in_rev-vdW-DF2": {"copies_by_their_bonds": {"C to 1 Si": 12, "C to 1 Si; H to 1 Ti": 2}, "it_rebuilds_the_face": "It moves atoms of the slab by up to about 0.9 Å."}, "search": "The learned potential PET-MAD began 18 scans and 40 guesses with the bonds half made, tried tops in 112 further arrangements of the spectators, and refined the lowest. DFT tried 3 of its lowest paths, and a lower one may exist. Moves between sites, of the spectators too, are taken to be faster than the step.", "known_errors": ["Against 15 barriers of small molecules on Ru, Rh, Ir and NiAl, derived from measurements (three are those of functionals that match molecular beams, one of them RPBE), the mean absolute error was 0.41 eV (46% of the mean size) in rev-vdW-DF2, 0.50 (55%) in r²SCAN+rVV10, 0.35 (39%) in optB88-vdW and 0.16 (18%) in RPBE. On average rev-vdW-DF2 put the 7 from the gas 0.56 eV (77%) too low, the 5 splittings on the surface 0.29 eV (31%) too low and the 3 recombinations 0.28 eV (22%) too high. In rev-vdW-DF2, 29 differences between them of over 0.2 eV (0.87 on average) were 58% off, and 86% had the right sign. So rev-vdW-DF2 missed our pass mark (0.2 eV and 25%, with differences under 50% off and 85% right in sign). RPBE met it. Trends between faces are barely tested. No measured case had a halogen, a precursor or a large ligand, or was on Mo or a silicide.", "In all 26 whole reactions that were checked against tabulated enthalpies (of metal halides, carbonyls and RuO₄), all four methods put the way from the gaseous precursor to the film too far uphill, by a mean 1.6 to 1.9 eV a molecule (47% to 57% of the mean size). Their spread doesn't show this error, and how it's shared among the steps is unknown.", "That check is of clean faces. Among spectators only two values were checked, water's binding among O on Ru and CO's barrier to burning among O on Rh (with 0.44 of a layer, against the measured 0.5), and the mean absolute error was 0.18 eV (20% of the mean size) in rev-vdW-DF2, 0.33 (37%) in r²SCAN+rVV10, 0.18 (21%) in optB88-vdW and 0.27 (30%) in RPBE. These are too few for a pass.", "A lower arrangement may exist. A fragment that is no step's reactant has seldom had such a start.", "Of 161 random states and tops on covered faces, a search twice as long from another seed found one lower by over 0.1 eV for 29 (18%), by 1.12 eV at most, and only a higher one for 25. It found one for 1 of the 2 that had none.", "In 14 random cases with no spin in the narrower cells, VASP's r²SCAN+rVV10 gave the saddles' heights over their two ends within 0.008 eV of this program's on average (1.0% of their mean size), and 0.04 eV at worst."], "outcome": "The top is a saddle that was converged on DFT's forces, with a negative curvature along its mode. DFT relaxations from its two sides gave the structures before and after it. Those could stop at 0.05 eV/Å, so either may be a shelf and no true minimum.", "top_above_the_reactants_eV": {"covered": {"rev-vdW-DF2": 2.13, "r²SCAN+rVV10": 2.17, "optB88-vdW": 2.13, "RPBE": 2.54, "range": "0.41 eV, 18% of their mean size (0.04 eV without RPBE)"}, "clean": {"rev-vdW-DF2": 1.15, "r²SCAN+rVV10": 1.21, "optB88-vdW": 1.22, "RPBE": 1.64}}, "top_above_the_free_molecule_eV": {"covered": {"rev-vdW-DF2": 1.31, "r²SCAN+rVV10": 1.29, "optB88-vdW": 0.98, "RPBE": 3.02, "range": "2.04 eV, 124% of their mean size (0.33 eV without RPBE)", "signs": "agree"}, "clean": {"rev-vdW-DF2": -0.77, "r²SCAN+rVV10": -0.87, "optB88-vdW": -0.95, "RPBE": 1.95}}, "rates": {"about": "By transition-state theory, at kT/h over the highest in free energy of the top and the two sides, with no tunnelling, diffusion or count of equivalent paths. Where two fragments meet, a constant is per site, and is to be multiplied by both coverages. The adsorbate's atoms vibrate harmonically on a rigid slab, with imaginary modes and those under 50 cm⁻¹ raised to that, which understates the entropy of what is loosely bound. They leave out the layer's own vibrations and the entropy of its arrangements. The products apart have no energy here, so no rise to them is counted.", "°C": [200, 300, 400], "forward": {"rev-vdW-DF2_zero_point_change_to_the_top_eV": -0.2, "rev-vdW-DF2_prefactor_over_the_top_at_300_°C_per_s": "4.9e+12", "log10_rate_constant_per_s": {"rev-vdW-DF2": [-7.9, -4.2, -1.6], "r²SCAN+rVV10": [-8.4, -4.6, -2.0], "optB88-vdW": [-7.9, -4.2, -1.7], "RPBE": [-12.3, -7.8, -4.7], "range": [4.4, 3.6, 3.1], "range_without_RPBE": [0.5, 0.4, 0.4]}}, "from_the_gas": {"about": "Of an ideal gas that is trapped at every collision, and then either leaves or takes this step, on 15 sites a nm². It assumes a free way to where the path begins, which may be a ready hole in the layer, so the real chance may be orders of magnitude lower.", "collisions_per_site_and_s_at_10_Pa": [4800.0, 4400.0, 4000.0], "log10_chance_per_collision_if_the_way_in_is_free": {"rev-vdW-DF2": [-19.2, -16.9, -15.2], "r²SCAN+rVV10": [-19.0, -16.7, -15.0], "optB88-vdW": [-15.7, -13.9, -12.7], "RPBE": [-37.4, -31.9, -28.0], "range": [21.7, 18.0, 15.3], "range_without_RPBE": [3.5, 3.0, 2.5]}}}, "in_rev-vdW-DF2": {"apart": {"Ti(CH3CH(CH3)O)4*": "it lies clear of the slab"}, "along_the_path": {"before": {"eV_against_the_top_on_the_structures_mesh": -1.97, "parting_C39–H40_Å": 1.11, "bonded": "it lies clear of the slab"}, "top": {"eV_against_the_top_on_the_structures_mesh": 0.0, "parting_C39–H40_Å": 2.29, "bonded": "H to 1 Si"}, "after": {"eV_against_the_top_on_the_structures_mesh": -0.04, "parting_C39–H40_Å": 3.0, "bonded": "H to 1 Si"}}, "at_the_top": {"bonds_to_the_slab_Å": {"H40–Si(s)": [1.63]}, "own_bonds_Å": {"C2–C6": 1.52, "C6–C8": 1.52, "Ti1–O12": 1.82, "C6–O12": 1.43, "C13–C17": 1.52, "C17–C19": 1.52, "Ti1–O23": 1.79, "C17–O23": 1.42, "C24–C28": 1.52, "C28–C30": 1.52, "Ti1–O34": 1.81, "C28–O34": 1.42, "C35–C39": 1.49, "C39–C41": 1.49, "Ti1–O45": 1.88, "C39–O45": 1.31}, "bader_charge_e": -0.37, "bader_charges_e": {"Ti1": 2.14, "C2": 0.03, "C6": 0.52, "C8": 0.03, "O12": -1.09, "C13": 0.03, "C17": 0.54, "C19": 0.03, "O23": -1.1, "C24": 0.03, "C28": 0.53, "C30": 0.02, "O34": -1.11, "C35": 0.03, "C39": 0.64, "C41": 0.02, "O45": -1.17}, "work_function_eV": {"the_layer_alone": 3.83, "with_it": 3.06}, "moment_of_the_cell_μB": 0.59, "wavenumbers_cm-1": "71i 19 28 30 38 42 44 48 51 56 60 63 68 75 79 83 107 121 134 151 157 190 199 208 220 230 230 239 262 270 281 291 319 338 348 364 406 412 423 429 450 458 473 537 578 600 629 631 782 820 837 843 846 898 899 900 900 910 915 915 952 961 975 981 1004 1037 1094 1104 1116 1117 1120 1122 1148 1149 1151 1192 1237 1292 1308 1311 1314 1315 1317 1319 1336 1341 1345 1345 1348 1358 1361 1363 1406 1414 1422 1424 1426 1428 1429 1429 1433 1434 1438 1440 1441 1451 1454 1455 2825 2842 2868 2872 2914 2935 2939 2940 2942 2947 2948 2983 2984 3001 3009 3009 3010 3014 3016 3016 3018 3018 3020 3023 3026 3042 3074", "to_the_nearest_spectators_Å": ["H42–H(l) 2.03", "H37–H(l) 2.11", "H36–H(l) 2.31"], "structure_Å": "Ti1 0.00 0.00 4.46; C2 3.86 -0.85 4.69; H3 4.21 -0.90 3.65; H4 3.34 -1.78 4.93; H5 4.75 -0.77 5.34; C6 2.95 0.36 4.90; H7 2.64 0.39 5.96; C8 3.63 1.67 4.54; H9 2.94 2.52 4.68; H10 3.95 1.66 3.48; H11 4.52 1.83 5.16; O12 1.77 0.21 4.10; C13 0.08 2.55 7.23; H14 1.17 2.44 7.28; H15 -0.25 3.19 8.06; H16 -0.18 3.04 6.28; C17 -0.59 1.18 7.31; H18 -1.69 1.31 7.25; C19 -0.25 0.43 8.59; H20 -0.59 1.00 9.47; H21 0.84 0.29 8.67; H22 -0.73 -0.55 8.61; O23 -0.20 0.39 6.20; C24 -2.01 -3.05 5.56; H25 -1.95 -2.35 6.41; H26 -2.17 -4.07 5.95; H27 -2.87 -2.78 4.94; C28 -0.73 -2.99 4.74; H29 -0.81 -3.69 3.89; C30 0.51 -3.36 5.55; H31 1.41 -3.31 4.92; H32 0.64 -2.66 6.40; H33 0.43 -4.38 5.95; O34 -0.58 -1.69 4.19; C35 -2.39 3.19 3.47; H36 -3.38 3.54 3.19; H37 -1.63 3.69 2.84; H38 -2.19 3.50 4.52; C39 -2.27 1.71 3.37; H40 -2.77 1.72 1.14; C41 -3.38 0.81 3.81; H42 -4.36 1.16 3.47; H43 -3.21 -0.22 3.46; H44 -3.39 0.78 4.92; O45 -1.04 1.25 3.52; Si(s) -3.00 1.93 -0.46; H(l) -4.65 2.40 1.89; H(l) -1.17 5.19 1.44; H(l) -3.28 5.52 2.00"}}, "notes": ["Ti(CH3CH(CH3)O)4* is bound differently on the clean face (Ti to 2 Si and 1 Ti; O to 1 Si (×2)), so the two faces' values are of unlike states.", "In RPBE the reactant lies above the free molecule at this structure, so barriers and rates from that state mean little there."], "doubts": ["Some of these results are doubtful; see the notes after them."], "notes_on_the_results": {"doubts": ["Ti(CH3CH(CH3)O)4*, with the layer, moves an atom of the slab by about 0.87 Å, so it doesn't simply lie on the face as that was cut.", "In rev-vdW-DF2 1 of 5 starts of Ti(CH3CH(CH3)O)4* didn't stay as they were. The lowest of those moved an atom of the surface by 2.0 Å, 3.37 eV above the given state.", "The top, with the layer, moves an atom of the slab by about 0.88 Å, so it doesn't simply lie on the face as that was cut."]}, "run_times": ["a search for a fragment's layers with the learned potential PET-MAD (224 atoms): 9,991 s on 16 vCPUs (Intel Xeon).", "anneals by molecular dynamics, and relaxations with a learned potential, and not DFT (152 atoms): 114 s on one shared H100.", "relaxations with a learned potential, and not DFT (152 atoms): 2 s on one shared H100.", "rev-vdW-DF2 relaxation of a slab in our DFT code, 4 runs (152 atoms): 168 to 230 s each on 16 vCPUs (AMD EPYC, Intel Xeon).", "rev-vdW-DF2 single point on a slab in our DFT code, with a search for lower electronic states, 4 runs (152 to 197 atoms): 41 to 846 s each on 16 vCPUs (AMD EPYC, Intel Xeon).", "a search for a fragment's poses with the learned potential PET-MAD (141 atoms): 2,427 s on 16 vCPUs (Intel Xeon).", "a search for a step's saddles with the learned potential PET-MAD, 2 runs (141 to 197 atoms): 4,389 to 5,415 s each on 16 vCPUs (AMD EPYC).", "a search for a fragment's poses among spectators with the learned potential PET-MAD (197 atoms): 4,118 s on 16 vCPUs (Intel Xeon).", "rev-vdW-DF2 search for a saddle and its ends in our DFT code, with the learned potential PET-MAD choosing the steps (197 atoms): 2,457 s on 16 vCPUs (AMD EPYC).", "r²SCAN+rVV10 single point on a slab in our DFT code, with a search for lower electronic states, 2 runs (152 to 197 atoms): 154 to 739 s each on 16 vCPUs (AMD EPYC, Intel Xeon).", "optB88-vdW single point on a slab in our DFT code, with a search for lower electronic states, 2 runs (152 to 197 atoms): 95 to 227 s each on 16 vCPUs (AMD EPYC, Intel Xeon).", "RPBE single point on a slab in our DFT code, with a search for lower electronic states, 2 runs (152 to 197 atoms): 78 to 649 s each on 16 vCPUs (Intel Xeon).", "rev-vdW-DF2 force constants of an adsorbate by finite differences in our DFT code, 8 runs (197 atoms): 1,098 to 1,823 s each on 16 vCPUs (AMD EPYC, Intel Xeon)."]}